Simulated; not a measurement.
{"formula": "PaNp4S10", "space_group": "I4/m", "property": "a calculation that gave no result", "of": {"calculation": "the phonons' Boltzmann equation", "settings": {"functional": "r2SCAN", "temperature": 300, "grain": 100}}, "method": {"name": "the phonons' Boltzmann equation, for the crystal as relaxed in r²SCAN", "program": "dft"}, "notes": ["The remaining notes are on the crystal's structure and ground state.", "Few compounds of Pa have been made, so a missing competing phase is likelier than usual.", "A partly filled 5f shell has several states in r²SCAN, and a calculation can end in one that is up to 0.1 eV per atom above the lowest, with another gap and another ranking of the magnetic orders.", "The ground state's moments on neptunium are the spins alone, without the orbital moments that spin–orbit coupling brings. The real moments on neptunium, and their order, may be quite different, or they may vanish.", "r²SCAN can give a metal moments that are too large, or that the real one lacks, and can choose the wrong order."], "caution": "The crystal's structure or ground state is in some doubt; see the notes after the results.", "structure": {"cell": {"a": 10.299, "c": 6.509}, "sites": [["Pa", "2a", 0, 0, 0], ["Np", "8h", 0.1995, 0.401, 0], ["S", "4d", 0, 0.5, 0.25], ["S", "16i", 0.1001, 0.1965, 0.2465]], "relaxed_in": "r²SCAN", "starting_structure": "a calculated one from the Alexandria database"}, "ground_state": {"method": "r²SCAN", "program": "dft", "energy_above_hull_meV_per_atom": 10, "magnetic_order": "antiferromagnetic", "kind_of_order_is_decided_in_this_method": false}, "notes_on_the_results": {"notes": ["The conductivity isn't settled, since the calculation of too many of the first displaced supercells failed.", "The remaining notes are on the crystal's structure and ground state.", "The magnetic order is undecided, since the lowest states are too close to rank with confidence.", "In its magnetic order, a distortion strains the crystal by up to 0.5% and shifts atoms by up to 0.04 Å, which is averaged out in the structure that is given.", "The ground state's Fermi level lies about 0.2 eV above a gap of about 0.3 eV, with 2 electrons between them for every 30 atoms. r²SCAN puts the filled 5f levels of protactinium and neptunium too high and the empty ones too low, which can close a gap."]}, "run_times": {"this_calculation": ["Drawing of randomly displaced supercells: 2 s on 4 vCPUs (AMD EPYC).", "r²SCAN single point, with its SCF unconverged, 4 runs (150 atoms, 2×2×2 k-mesh, spin-polarised): 38 min to 2.1 h each on 32 vCPUs, summing to 5.1 h.", "r²SCAN single point, with its SCF unconverged, 2 runs (90 atoms, 12 k-points, spin-polarised): 47 to 59 min each on 16 vCPUs (Intel Xeon).", "r²SCAN single point, out of memory, 2 runs (150 atoms, 2×2×2 k-mesh, spin-polarised): 2 to 3 s each on 32 vCPUs.", "r²SCAN single point, 2 runs (90 atoms, 12 k-points, spin-polarised): 2.0 to 2.8 h each on 32 vCPUs (Intel Xeon).", "Together these used 344 vCPU-hours."]}}